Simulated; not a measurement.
{"formula": "HfCo4P2", "space_group": "P4_2/mnm", "property": "relaxed structure and formation energy", "method": {"name": "r²SCAN", "program": "dft", "known_error": "On magnetic metals in our tests, it missed measured formation enthalpies by 0.08 eV per atom and volumes by 2% on average. Its competing phases and elements may have used any of our builds. Put on one zero, their energies agreed within 0.13 meV per atom in nine of ten, but about one magnetic run in fifty ended in another state."}, "notes": ["A learned potential took the relaxation's first steps, and DFT finished it. No distortion of lower symmetry was looked for, except any that an order of spins or orbitals brings, so the crystal may be unstable against one.", "The values with spin–orbit coupling rest on a further run, with no atom moved and the spins started along c. All the others leave it out.", "The hull is built from a list of measured and predicted phases of these elements, in the same method. Most of those were relaxed by a learned potential and then loosely by DFT, which in a few left the potential's cell as it was.", "In our tests the cohesive energies of 22 transition metals missed by 0.4 eV per atom on average, and a compound carries its elements' errors in proportion.", "The states at the Fermi level are averaged over about 0.1 eV.", "The formation energy is relative to hcp Hf, ferromagnetic fcc Co (lower in r²SCAN than its usual form) and black P (measured enthalpies usually start from red P or else from white P, which lies higher).", "Our list of phases has no other structure of this formula, so none was compared.", "r²SCAN puts the magnetic metals Cr, Fe and Co too low in energy beside many of their compounds, so one that has been made can seem unstable, most of all where that element is among its competing phases. In our tests, the formation energies of CoSb, Co₂P, Zr₂Co, HfCo₂, FeGe, FeSi and Cr₃Si lay about 0.1 to 0.2 eV per atom above measured ones, but those of Pt's alloys with Cr or Fe (CrPt₃, FePt, FePt₃ and Fe₃Pt) lay about as far below.", "r²SCAN can give a metal moments that are too large, or that the real one lacks, and can choose the wrong order."], "structure": {"cell": {"a": 6.857, "c": 3.522}, "sites": [["Hf", "2a", 0, 0, 0], ["Co", "8i", 0.1636, 0.5793, 0], ["P", "4f", 0.2784, 0.2784, 0]], "relaxed_in": "r²SCAN", "before_relaxation": {"source": "a calculated one, made by putting other elements into a structure from the Materials Project or the Crystallography Open Database and relaxing it with the learned potential PET-OMat", "space_group": "P4_2/mnm", "cell": {"a": 6.87, "c": 3.522}, "sites": [["Hf", "2a", 0, 0, 0], ["Co", "8i", 0.165, 0.581, 0], ["P", "4f", 0.2776, 0.2776, 0]]}}, "values": {"formation_energy_eV_per_atom": -0.651, "energy_above_hull_meV_per_atom": 66, "cohesive_energy_eV_per_atom": 5.23, "band_gap_eV": 0.0, "states_at_fermi_level_per_eV_per_atom": 0.53, "unenhanced_sommerfeld_coefficient_mJ_per_K2_per_mol_of_atoms": 1.24, "density_g_per_cm3": 9.55, "volume_Å3_per_atom": 11.83, "magnetic_order": "antiferromagnetic", "kind_of_order_is_decided_in_this_method": true, "net_moment_μB_per_formula_unit": 0.0, "formation_energy_with_spin_orbit_eV_per_atom": -0.65, "band_gap_with_spin_orbit_eV": 0.0, "states_at_fermi_level_with_spin_orbit_per_eV_per_atom": 0.53, "dimensions_of_bonding": 3, "is_polar": false, "nearest_neighbours_Å": {"Co–P": 2.21, "Hf–P": 2.7}, "neighbours": {"Hf": "6 P (2 at 2.70 and 4 at 2.78 Å), 12 Co (8 at 2.95 and 4 at 3.10 Å) and 2 Hf at 3.52 Å [HfP₆ octahedron, angles 79 to 101°]", "Co": "3 P (1 at 2.21 and 2 at 2.26 Å), 6 Co at 2.49 Å and 3 Hf (2 at 2.95 and 1 at 3.10 Å)", "P": "6 Co (2 at 2.21 and 4 at 2.26 Å) and 3 Hf (1 at 2.70 and 2 at 2.78 Å)"}, "lowest_mixture_of_other_formulas": [{"formula": "Hf2Co4P3", "space_group": "P-62m", "share_of_atoms": 0.482, "formation_energy_eV_per_atom": -0.943, "structure_is_from": "the Materials Project"}, {"formula": "Hf2Co12P7", "space_group": "P-6", "share_of_atoms": 0.375, "formation_energy_eV_per_atom": -0.701, "structure_is_by_analogy": true}, {"formula": "Co", "share_of_atoms": 0.143}], "energy_above_that_mixture_meV_per_atom": 66}, "notes_on_the_results": {"notes": ["Through its 6 P, Hf shares edges with 2 Hf and 12 Co, and corners with 8 Hf (Hf–P–Hf 141°) and 12 Co. Through its 3 P, Co shares edges with 3 Hf and 1 Co, and corners with 3 Hf and 13 Co (Co–P–Co 68 to 145°).", "The relaxed crystal is itself among the listed phases, one built by analogy with a form of HfNi₄P₂."]}, "run_times": {"relaxation_and_ground_state": ["The learned potential PET-OMat, first guess at the structure, which DFT may not use (14 atoms): 7 s on 4 vCPUs (Intel Xeon).", "r²SCAN single point, 10 runs (14 atoms): from 11 s (180 k-points, light settings) to 90 s (180 k-points, spin-polarised, light settings) on 4 vCPUs (AMD EPYC), summing to 6.3 min.", "r²SCAN single point, 26 runs (spin-polarised): from 14 s (14 atoms, 180 k-points, light settings) to 62 s (28 atoms, 7×7×7 k-mesh) on 16 vCPUs (AMD EPYC), summing to 10 min.", "r²SCAN relaxation, 4 runs (spin-polarised): from 16 s (14 atoms, 224 k-points, 6 steps) to 76 s (28 atoms, 160 k-points, 7 steps) on 16 vCPUs (AMD EPYC), summing to 2.2 min.", "r²SCAN single point, 3 runs (14 atoms, 180 k-points, spin-polarised, light settings): 5.1 to 6.6 min each on 4 vCPUs (AMD EPYC), summing to 18 min.", "r²SCAN single point, 4 runs (spin-polarised, light settings): from 27 s (28 atoms, 90 k-points) to 3.8 min (14 atoms, 180 k-points) on 16 vCPUs (AMD EPYC), summing to 8.8 min.", "r²SCAN single point with band energies (14 atoms, 500 k-points, bands at 188 k-points, spin-polarised): 31 s on 16 vCPUs (AMD EPYC).", "r²SCAN single point with density of states (14 atoms, 108 k-points, 864-point k-mesh for the density of states, spin-polarised): 12 s on 16 vCPUs (AMD EPYC).", "r²SCAN+SOC single point with density of states (14 atoms, 108 k-points, 864-point k-mesh for the density of states): 41 s on 16 vCPUs (AMD EPYC).", "Together these used 7.6 vCPU-hours."]}}